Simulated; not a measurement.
{"formula": "Mg2AgAu4Al", "space_group": "R-3m", "property": "orbital make-up of the electronic states", "method": {"name": "r²SCAN, with Löwdin's projections of the states", "program": "our DFT code", "known_error": "In our tests on 61 crystals, our DFT code and VASP agreed within 0.05 eV on a centre and 1 point on a share nine times in ten, but another choice of orbitals often changes a share by 10 to 60% of itself, and typically moves a centre by 0.1 eV, or by 0.3 for an early metal's d and 0.7 for a metal's p."}, "notes": ["Our DFT code projects the states on free atoms' orbitals, made orthogonal by Löwdin's method, and our own script averages over energy, so counts and shares are approximate.", "A shell's centre is the mean energy of the middle 80% of its filled states, over all its element's atoms, and its marks are the means around their 10% and 90% points. Its count includes its share of the bonds, so a formally empty shell has one too.", "Energies are from the Fermi level, and states are counted down to −12 eV, or −17 for Al 3p. A shell may have gaps between its marks, so its centre is a mean and needn't be a level. Weight in a distant band can pull a mark far out, and the centre too.", "Densities of states are of both spins, and are converged to about 5%, except beside narrow peaks and in dips. Those at the Fermi level are averaged over about 0.1 eV, so beside a steep edge they take in its tail.", "These states are calculated without spin–orbit coupling, which would split Au 5d."], "caution": "Some of these results are doubtful; see the notes after them.", "values": {"filled_shells": {"Ag 4d": {"electrons_per_atom": 9.9, "centre_eV": -4.87, "lower_mark_eV": -6.3, "upper_mark_eV": -3.6}, "Au 5d": {"electrons_per_atom": 9.8, "centre_eV": -5.18, "lower_mark_eV": -6.5, "upper_mark_eV": -3.7}, "Al 3p": {"electrons_per_atom": 2.9, "centre_eV": -4.2, "lower_mark_eV": -7.6, "upper_mark_eV": -0.7}}, "states_at_the_fermi_level_per_eV_per_atom": 0.25, "mean_states_per_eV_per_atom_in_ranges_from_the_fermi_level": {"−1.5 to 0 eV": 0.26, "−0.3 to 0 eV": 0.24, "0 to 0.3 eV": 0.25, "0 to 1.5 eV": 0.25}, "shares_at_the_fermi_level_percent": {"Al 3p": 18, "Au 5d": 12, "Ag 4d": 2, "the rest": 68}, "states_at_the_fermi_level_per_eV_per_atom_of_its_element": {"Ag 4d": 0.039, "Au 5d": 0.058, "Al 3p": 0.37}}, "structure": {"cell": {"a": 4.576, "c": 22.545}, "sites": [["Mg", "6c", 0, 0, 0.2555], ["Ag", "3a", 0, 0, 0], ["Au", "6c", 0, 0, 0.1314], ["Au", "6c", 0, 0, 0.3834], ["Al", "3b", 0, 0, 0.5]], "relaxed_in": "r²SCAN", "starting_structure": "a calculated one from the Alexandria database"}, "ground_state": {"method": "r²SCAN", "program": "our DFT code", "energy_above_hull_meV_per_atom": 1, "magnetic_order": "none"}, "notes_on_the_results": {"notes": ["Within 1.5 eV of the Fermi level the density of states, per eV and atom and averaged over about 0.1 eV, is highest (0.29) at −1.00 eV. Within 1.5 eV of the Fermi level it is lowest (0.23) at −0.35 eV.", "The rest of the states lies in shells that aren't named, such as most elements' outer s, or in no orbital, as between the atoms. At the Fermi level it is so large that the named shells are a poor description. Most metals' empty p shells aren't projected on, so their neighbours' counts and shares take in part of that weight."]}, "run_times": {"this_property": ["Our DFT code, r²SCAN single point with density of states (8 atoms, 9×9×9 k-mesh, 17×17×17 k-mesh for the density of states): 21 s on 16 vCPUs (AMD EPYC)."]}}